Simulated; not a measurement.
{"formula": "TlBa3US6", "space_group": "R-3c", "property": "magnetic ground state among collinear orders", "method": {"name": "r²SCAN+rVV10", "program": "dft", "known_error": "On compounds of Ce, Yb and the actinides in our tests, it told rightly whether a magnet has a net moment or is an antiferromagnet in 29 of 41, and gave moments to 30 of 43 that have no magnetic order. Its competing phases and elements may have used any of our builds. Put on one zero, their energies agreed within 0.13 meV per atom in nine of ten, but about one magnetic run in fifty ended in another state."}, "notes": ["The moments are spins alone, and a site's is that within a sphere whose radius is about 0.4 of its atom's shortest bond.", "The values with spin–orbit coupling rest on a further run, with no atom moved and the spins started along c. All the others leave it out. A small change in an actinide's spin doesn't show that the coupling matters little.", "A partly filled 5f shell has several states in r²SCAN, and a calculation can end in one that is up to 0.1 eV per atom above the lowest, with another gap and another ranking of the magnetic orders.", "The moments on uranium are the spins alone, without the orbital moment, which opposes the spin and is usually as large or larger. The real moments on uranium, and their order, may be quite different, or they may vanish.", "r²SCAN puts the filled 5f levels of uranium too high and the empty ones too low, so the real gap may be much wider than r²SCAN's.", "With spin–orbit coupling a gap in r²SCAN+rVV10 is usually too narrow, so it needn't be nearer the real one than the gap without."], "caution": "Some of these results are doubtful; see the notes after them.", "structure": {"cell": {"a": 12.04, "c": 15.295}, "sites": [["Tl", "6a", 0, 0, 0.25], ["Ba", "18e", 0.3656, 0, 0.25], ["U", "6b", 0, 0, 0], ["S", "36f", 0.0265, 0.191, 0.4021]], "relaxed_in": "r²SCAN+rVV10", "starting_structure": "a guess, made by putting other elements into another crystal's structure, and relaxing or resizing it with learned potentials"}, "values": {"magnetic_order": "antiferromagnetic", "kind_of_order_is_decided_in_this_method": true, "net_moment_μB_per_formula_unit": 0.0, "site_moments_μB": {"U": [1.19, -1.19], "S": [0.04, -0.04]}, "with_spin_orbit": {"sizes_of_spin_moments_μB": {"U": 1.08}}, "without_it_on_the_same_k_points": {"sizes_of_spin_moments_μB": {"U": 1.19}}, "list_of_orders": [{"order": "the ground state's order (spins opposed in all of the U–U pairs at 7.40 Å)", "energy_meV_per_magnetic_atom": -1.6}, {"order": "spins opposed in 2/3 of the U–U pairs at 7.40 Å", "energy_meV_per_magnetic_atom": -1.3}, {"order": "spins opposed in 1/3 of the U–U pairs at 7.40 Å", "energy_meV_per_magnetic_atom": -1.2}, {"order": "spins opposed in half of the U–U pairs at 7.40 Å", "energy_meV_per_magnetic_atom": -1.0}, {"order": "parallel spins", "energy_meV_per_magnetic_atom": 0}]}, "ground_state": {"method": "r²SCAN+rVV10", "program": "dft", "energy_above_hull_meV_per_atom": 0}, "notes_on_the_results": {"notes": ["By their coarse meshes of k-points, the list's energies can be several meV off.", "Spins are opposed in all of the U–U pairs at 7.40 Å and in all at 7.65 Å. The spins form alternating (101) layers, 4.3 Å apart. With its spins parallel, the net moment is 1.00 μB per formula unit, which counts the spin outside the spheres too. The spins lie 7.4 Å or more apart and hardly couple, so they would be paramagnetic at all but the lowest temperatures.", "This is the lowest state found from six collinear starts. The list's distances and energies, per U, are from rougher runs with fewer k-points, on the structure relaxed from parallel spins. With the full k-points, and relaxed only where that promised a gain, this state lies 1.6 meV per U below parallel spins. Relaxing this order promised next to no gain, so its structure is the one to which the parallel start relaxed. The list leaves out the state without moments, which lies at +635."]}}